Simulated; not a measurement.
{"formula": "C28H34CoN4O12", "space_group": "P-1", "property": "effective masses", "method": {"name": "r²SCAN+rVV10 without spin–orbit coupling or phonons, as the bare bands' conductivity masses, averaged over each edge's carriers at 300 K", "program": "The DFT code and BoltzTraP2 26.3.1"}, "notes": ["A carrier's mass is the harmonic mean over directions.", "The distance to the next band is the least at one k-point, among the states within 0.1 eV of the edge.", "A density-of-states mass is that of one band with both spins which would hold as many carriers.", "The moments are held in their order, which a real crystal may have lost at 300 K. Another order, even of nearly the same energy, can halve or double a heavy mass.", "Values are capped at 50 mₑ. A heavier mass is only rough, and the interpolation's noise can make it far too light.", "Coordinates of k are in the reciprocal axes of the conventional cell.", "The remaining notes are on the crystal's structure and ground state.", "Without a U, the gap in r²SCAN+rVV10 of a compound with moments on an open d shell can be several times too narrow.", "r²SCAN+rVV10 can choose the wrong magnetic order, or give one to a crystal that really has none."], "caution": "Some of these results are doubtful; see the notes after them.", "structure": {"cell": {"a": 8.022, "b": 9.618, "c": 9.839, "alpha": 99.92, "beta": 92.05, "gamma": 106.54}, "sites": [["N", "2i", -0.0018, 0.4072, 0.7742], ["N", "2i", 0.1473, 0.8468, -0.0002], ["H", "2i", 0.0383, 0.3341, 0.1102], ["H", "2i", 0.0418, 0.7004, 0.2792], ["H", "2i", 0.0708, 0.5248, 0.2462], ["H", "2i", 0.0584, 0.864, 0.4855], ["H", "2i", 0.0944, 0.9628, 0.3761], ["H", "2i", 0.0852, 0.3674, 0.5219], ["H", "2i", 0.1063, 0.0214, 0.7672], ["H", "2i", 0.1758, 0.1902, 0.8511], ["H", "2i", 0.2337, 0.6282, 0.6184], ["H", "2i", 0.3245, 0.8811, 0.6178], ["H", "2i", 0.3449, 0.0167, 0.113], ["H", "2i", 0.3886, 0.3895, 0.1736], ["H", "2i", 0.4527, 0.6012, 0.003], ["H", "2i", 0.4476, 0.134, 0.8786], ["H", "2i", 0.45, 0.0151, 0.3592], ["H", "2i", 0.4511, 0.3484, 0.7259], ["H", "2i", 0.4785, 0.8186, 0.709], ["Co", "1a", 0, 0, 0], ["C", "2i", 0.0956, 0.7056, 0.935], ["C", "2i", 0.1337, 0.2032, 0.2804], ["C", "2i", 0.1451, 0.456, 0.8585], ["C", "2i", 0.186, 0.4293, 0.4669], ["C", "2i", 0.2025, 0.6138, 0.9304], ["C", "2i", 0.2274, 0.3598, 0.3417], ["C", "2i", 0.2701, 0.5769, 0.5218], ["C", "2i", 0.3091, 0.9014, 0.0638], ["C", "2i", 0.3578, 0.4427, 0.2716], ["C", "2i", 0.3686, 0.6711, 1.0008], ["C", "2i", 0.4021, 0.6571, 0.4519], ["C", "2i", 0.4228, 0.8172, 0.0682], ["C", "2i", 0.4449, 0.5886, 0.326], ["C", "2i", 0.4582, 0.8745, 0.6244], ["O", "2i", 0.0233, 0.1268, 0.3487], ["O", "2i", 0.1103, 0.8722, 0.3976], ["O", "2i", 0.1619, 0.0858, 0.856], ["O", "2i", 0.166, 0.1536, 0.1596], ["O", "2i", 0.2351, 0.3749, 0.8808], ["O", "2i", 0.4956, 0.7991, 0.4966]], "relaxed_in": "r²SCAN+rVV10", "starting_structure": "a measured one from the Crystallography Open Database"}, "values": {"electron_mass_mₑ": 44, "electron_masses_by_direction_mₑ": {"at 3° from a": 17, "at 6° from the normal to the ac plane": "over 50", "at 5° from the normal to the ab plane": "over 50"}, "electron_density_of_states_mass_mₑ": 9.4, "effective_density_of_conduction_states_at_300_K_per_cm3": 7.2e+20, "conduction_bottom_at": "zone-boundary point k = (0, 0, 0.5)", "distance_to_the_next_conduction_band_of_its_spin_eV": 0.1, "distance_to_the_conduction_bottom_of_the_other_spin_eV": 0.14, "hole_mass_mₑ": "over 50", "hole_masses_by_direction_mₑ": {"at 14° from [011]": "over 50", "at 15° from the normal to the bc plane": "over 50", "at 14° from [01−1]": "over 50"}, "hole_density_of_states_mass_mₑ": 13, "effective_density_of_valence_states_at_300_K_per_cm3": 1.2e+21, "valence_top_at": "zone-boundary point k = (0.5, −0.5, 0.5)", "distance_to_the_next_valence_band_of_its_spin_eV": 0.03, "distance_to_the_valence_top_of_the_other_spin_eV": 0.4}, "ground_state": {"method": "r²SCAN+rVV10", "program": "dft", "energy_above_hull_meV_per_atom": 162, "magnetic_order": "ferromagnetic", "kind_of_order_is_decided_in_this_method": false}, "notes_on_the_results": {"notes": ["Electrons, whose edge lies at the zone-boundary point k = (0, 0, 0.5): 17.3 mₑ at 3° from a, 110 at 6° from the normal to the ac plane and 830 at 5° from the normal to the ab plane, with a harmonic mean of 43.9. Their density-of-states mass, that of one band with both spins which would hold as many carriers as all their valleys do, is 9.36 mₑ. At the edge's own wavevector, the next band of its spin lies 0.29 eV higher. Among the states within 0.1 eV of the edge, that vertical distance falls to about 0.10 eV. The other spin's edge lies about 0.14 eV higher.", "Holes, whose edge lies at the zone-boundary point k = (0.5, −0.5, 0.5): 140 mₑ at 14° from [011], 210 at 15° from the normal to the bc plane and 850 at 14° from [01−1], with a harmonic mean of 230. Their density-of-states mass, that of one band with both spins which would hold as many carriers as all their valleys do, is 12.9 mₑ. At the edge's own wavevector, the next band of its spin lies 0.06 eV lower. Among the states within 0.1 eV of the edge, that vertical distance falls to about 0.03 eV. The other spin's edge lies about 0.40 eV lower.", "HSE06 puts the conduction bottom at zone-boundary point k = (0.5, −0.5, 0.5), so the electrons' masses may differ from these.", "The gap of these bands, 1.71 eV, is well under HSE06's, 3.61, but HSE06 can overstate the gaps of such compounds, so either may be the nearer.", "The remaining notes are on the crystal's structure and ground state.", "Its volume ends 5% smaller than in the measured structure from which it began. The calculation leaves out thermal and zero-point expansion.", "The magnetic order is undecided, since the lowest states are too close to rank with confidence. The spins lie 8.0 Å or more apart and hardly couple, so they would be paramagnetic at all but the lowest temperatures."], "on_the_method": {"known_error": "We have no test on magnets or on crystals of molecules or on bands as narrow as its electrons' and holes', whose masses depend strongly on the functional, and whose real carriers often hop as small polarons."}}, "run_times": {"this_property": ["r²SCAN+rVV10 single point with band energies, 5 runs (79 atoms, 64 k-points, spin-polarised): from 2.9 min (bands at 320 k-points) to 4.5 min (bands at 2 k-points) on 16 vCPUs, summing to 19 min.", "BoltzTraP2, band interpolation and Boltzmann transport (79 atoms, 8 bands, 210 irreducible k-points): 3 s on 4 vCPUs (AMD EPYC).", "Together these used 5.0 vCPU-hours."]}}